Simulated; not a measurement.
{"property": "segregation of a dopant, solute or vacancy to a planar fault", "host": "Zr", "host_structure": "hcp", "fault": "I2 stacking fault on (0 0 0 1)", "guest": "Ni on a site of Zr", "series": ["Guests on sites of Zr at the I2 stacking fault on (0 0 0 1) in hcp Zr"], "definition": "A segregation energy is that of the cell with the guest at a site, less that with it at the reference, 11.6 Å from the fault's middle. A negative one means that the fault binds the guest.", "method": "r²SCAN, with plane waves and PAW, in a fixed periodic cell of 120 sites, in which the faults lie 26 Å apart and the guest 11.2 Å from its images. The learned potential PET-MAD, which knows no charge, relaxed 12 starts, with the guest or its neighbours pushed off each site. r²SCAN relaxed every atom, from each ideal site, keeping each start's symmetry. The plane waves faded out smoothly about a cutoff of 480 eV, with Gaussian smearing of 0.2 eV, and energies are taken to zero width. It was relaxed on 3×3×1 k-points, and its energy is on 6×6×2. The DFT code's search for lower electronic states ran on each final structure, on the coarser mesh, and included magnetic ones. PBEsol and RPBE repeated the main sites as single points on r²SCAN's structures, at 360 and 360 eV. The structures were scaled by 0.986 for PBEsol and 1.007 for RPBE, which brings the pure host to that functional's own volume. There is no spin–orbit coupling, and no vibration or temperature. Neighbours are listed out to 3.89 Å, or to 1.22 times the nearest one's distance if that is more. As the guest left the centre of a far site, it was also pushed that way at each site where it had stayed at the centre, and the opposite way to its move at every site, and relaxed again.", "known_errors": "No segregation energy has been checked directly. The changes that they imply in an intrinsic fault's energy missed their check against four measured alloys of Cu and Ag, with 5 to 10% of solute: all fell, as measured, but the median error was 75% (8 mJ/m²), and the three of Cu fell too far. Wider or longer cells, or denser k-meshes, moved the energies of ten substitutional solutes in nonmagnetic elemental metals by 0.005 eV (5%) on average, and at most by 0.02. Larger cells weren't tried in compounds. A search with three times the starts and no symmetry changed one of 13 cases drawn at random, none of them an interstitial, by over 0.01 eV. That was Ni in TiN, by 0.06, which can leave its site in several directions. A metal's expansion is an estimate, corrected by the finer mesh's stress and a guessed stiffness, and can differ by 0.05 Å from its relaxed structure's.", "doubts": ["Some of these results are doubtful; see the notes after them."], "segregation_energy_on_the_site_nearest_the_fault's_middle_eV": {"r2SCAN": -0.052, "PBEsol": 0.027, "RPBE": -0.033}, "agreement": "The methods disagree on the sign. They span 0.079, or 212% of their mean size.", "lowest_site_near_the_fault": {"height_ang": -3.88, "segregation_energy_eV": {"r2SCAN": -0.244, "PBEsol": -0.175, "RPBE": -0.13}}, "sites": [{"height_ang": -1.29, "segregation_energy_eV": {"r2SCAN": -0.052, "PBEsol": 0.027, "RPBE": -0.033}, "r2SCAN": {"without_the_guest": {"stacking": "cubic", "neighbours_ang": "6 Zr at 3.195, 6 Zr at 3.245"}, "neighbours_ang": "2 Zr at 2.753, 2 Zr at 2.782, 1 Zr at 3.138, 2 Zr at 3.274, 1 Zr at 3.303, 2 Zr at 3.501, 2 Zr at 3.681", "move_off_the_site_ang": 0.63, "segregation_on_the_coarser_mesh_eV": -0.098}}, {"height_ang": -3.88, "segregation_energy_eV": {"r2SCAN": -0.244, "PBEsol": -0.175, "RPBE": -0.13}, "r2SCAN": {"without_the_guest": {"stacking": "hexagonal", "neighbours_ang": "6 Zr at 3.195, 6 Zr at 3.245"}, "neighbours_ang": "2 Zr at 2.885, 2 Zr at 2.906, 2 Zr at 2.988, 1 Zr at 3.159, 1 Zr at 3.190, 2 Zr at 3.363, 2 Zr at 3.369", "move_off_the_site_ang": 0.08, "segregation_on_the_coarser_mesh_eV": -0.285}}, {"height_ang": -9.04, "segregation_energy_eV": {"r2SCAN": -0.002}, "r2SCAN": {"without_the_guest": {"stacking": "hexagonal", "neighbours_ang": "6 Zr at 3.185, 6 Zr at 3.245"}, "neighbours_ang": "3 Zr at 2.944, 2 Zr at 3.156, 1 Zr at 3.161, 2 Zr at 3.191, 4 Zr at 3.208", "move_off_the_site_ang": 0.12, "segregation_on_the_coarser_mesh_eV": -0.007}}, {"height_ang": -11.62, "role": "the reference", "stands_at_eV": 0.0, "r2SCAN": {"without_the_guest": {"stacking": "hexagonal", "neighbours_ang": "6 Zr at 3.187, 6 Zr at 3.245"}, "neighbours_ang": "2 Zr at 2.936, 1 Zr at 2.942, 3 Zr at 3.170, 2 Zr at 3.193, 4 Zr at 3.207", "move_off_the_site_ang": 0.14}}], "change_in_the_fault's_energy_for_each_percent_of_those_sites_mJ_per_m2": {"about": "It's an estimate for dilute guests spread at random, with no segregation. One part sums the energies on the 4 atomic planes of Zr nearest the fault, and is uncertain by about 0.4, from the reference alone. The other is from the clean fault's energies in the DFT code under biaxial strains of ±2%, as each per cent changes the lattice by −0.215%, taken as alike along all axes.", "r2SCAN": -12.2, "its_parts": {"from_the_sites": -10.4, "from_the_lattice": -1.8}}, "relaxation_volume_at_the_reference_from_the_cell's_pressure_r2SCAN_ang3": -15.2, "clean_fault_r2SCAN": {"energy_mJ_per_m2": 286, "expansion_along_the_normal_ang": 0.04, "volume_for_each_site_ang3": 23.54}, "perfect_crystal_r2SCAN": {"space_group": "P6_3/mmc (194)", "unstrained_cell_to_which_the_indices_refer": {"a_ang": 3.245, "b_ang": 3.245, "c_ang": 5.155, "alpha": 90.0, "beta": 90.0, "gamma": 120.0}, "bulk_modulus_at_fixed_shape_and_sites_GPa": 95}, "structures_r2SCAN": {"about": "The atoms are those nearest the guest, in Å from it, with z along the fault's normal.", "cell_ang": [[9.734, -5.62, 0.0], [0.0, 11.24, 0.0], [-1.622, -0.937, 25.819]], "at_a_height_of_-1.29_ang": ["Ni 0.000 0.000 0.000", "Zr 1.103 2.505 0.293", "Zr 2.721 -0.297 0.293", "Zr 1.038 -1.222 -2.273", "Zr -0.539 1.510 -2.273", "Zr 1.159 0.669 2.839", "Zr 1.126 -3.063 0.265", "Zr -2.090 2.507 0.265", "Zr -2.070 -1.195 -2.280", "Zr -0.456 -2.088 2.773", "Zr -2.036 0.649 2.773", "Zr -2.083 -3.023 0.263", "Zr -3.660 -0.292 0.263", "Zr 2.740 1.582 -2.288", "Zr 2.829 -2.160 2.881", "Zr -0.457 3.530 2.881", "Zr -0.506 -4.070 -2.333", "Zr -3.778 1.597 -2.333", "Zr -0.512 -0.295 -4.856", "Zr 4.352 2.513 0.302", "Zr 4.333 -1.229 -2.275", "Zr 1.102 4.367 -2.275", "Zr -3.715 -2.145 2.871", "Zr 2.767 3.484 2.871", "Zr 4.401 0.655 2.871", "Zr 2.730 -4.023 -2.290", "Zr -2.119 4.376 -2.290", "Zr -0.495 5.373 0.285", "Zr 4.405 -3.115 0.285", "Zr 1.115 2.513 -4.871"], "at_the_reference": ["Ni 0.000 0.000 0.000", "Zr 1.557 -0.895 2.323", "Zr 0.004 1.796 2.323", "Zr -1.554 -0.897 2.331", "Zr 1.568 -0.900 -2.603", "Zr 0.005 1.808 -2.603", "Zr -1.561 -0.901 -2.609", "Zr -1.535 -2.796 -0.138", "Zr -3.189 0.068 -0.138", "Zr 1.549 -2.803 -0.138", "Zr -1.653 2.743 -0.138", "Zr 1.662 2.740 -0.138", "Zr 3.204 0.069 -0.138", "Zr 0.003 -3.781 2.448", "Zr -3.273 1.893 2.448", "Zr 3.280 1.894 2.449", "Zr 0.004 -3.771 -2.721", "Zr -3.264 1.889 -2.721", "Zr 3.273 1.890 -2.722", "Zr 0.002 0.001 4.912", "Zr 0.006 0.004 -5.189", "Zr -4.836 -0.921 2.419", "Zr -3.216 -3.728 2.419", "Zr 3.221 -3.728 2.422", "Zr -1.618 4.654 2.422", "Zr -4.823 -2.784 -0.143", "Zr 0.003 5.577 -0.144", "Zr 4.831 -2.786 -0.144", "Zr 3.217 -3.729 -2.699", "Zr -1.621 4.650 -2.699"]}, "notes_on_the_results": {"doubts": ["The lowest form found isn't the same at every site, so a lower one may have been missed at some."]}, "run_times": ["r²SCAN relaxation of the perfect crystal, in the DFT code (2 atoms): 15 s on 8 vCPUs (AMD EPYC).", "r²SCAN relaxation of a fault, with single points of it and of the perfect crystal, in the DFT code (10 atoms): 122 s on 16 vCPUs (AMD EPYC).", "a search of a guest's sites and forms on the learned potential PET-MAD (120 atoms): 32 s on 16 vCPUs (Intel Xeon).", "r²SCAN runs of the wide cell without a guest, in the DFT code, 2 runs (120 atoms): 199 to 317 s each on 16 vCPUs (AMD EPYC 9755).", "r²SCAN relaxation and single point of a guest at one site, in the DFT code, 8 runs (120 atoms): 1,662 to 5,102 s each on 16 vCPUs (AMD EPYC, AMD EPYC 9755, Intel Xeon, Intel Xeon 6975P-C).", "PBEsol search for the perfect crystal's volume, in the DFT code (2 atoms): 27 s on 8 vCPUs (Intel Xeon).", "PBEsol single points on r²SCAN's structures, in the DFT code, 3 runs (120 atoms): 514 to 699 s each on 16 vCPUs (AMD EPYC, Intel Xeon 6975P-C).", "RPBE search for the perfect crystal's volume, in the DFT code (2 atoms): 25 s on 8 vCPUs (Intel Xeon).", "RPBE single points on r²SCAN's structures, in the DFT code, 3 runs (120 atoms): 511 to 810 s each on 16 vCPUs (AMD EPYC, Intel Xeon 6975P-C)."]}